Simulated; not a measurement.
{"material": "amorphous Ti₆₂Zr₃₈ oxide", "nominal_atomic_percent": {"O": 66.67, "Ti": 20.67, "Zr": 12.67}, "how_its_cells_were_made": "The learned potential PET-MAD-S 1.6 cooled 6 melts of about 102 atoms (starting temperature 3300 to 3900 K) at 73 to 86 K/ps, with its pressure corrected to DFT's, to 45% of their starting temperature, and then to 300 K in a few ps. VASP, in r²SCAN+rVV10 without spin, then relaxed each glass's atoms and volume at 0 K. Springs kept the hot anions from pairing. So fast a quench leaves more disorder than a real glass has, and the composition may really crystallise or unmix.", "cell": "Number 2 of 6. One cell's values scatter about the glass's.", "atoms_in_the_cell": {"O": 68, "Ti": 21, "Zr": 13}, "structure": {"method": "A learned potential's quench, last relaxed in r²SCAN+rVV10 by our DFT code.", "cubic_cell_side_angstrom": 10.666, "positions_angstrom": {"O": [[2.45, 7.73, 6.97], [8.76, 9.49, 3.57], [0.11, 5.04, 3.36], [1.15, 1.2, 4.18], [3.17, 3.93, 0.12], [0.14, 7.73, 3.98], [8.01, 3.69, 5.18], [4.65, 3.79, 8.65], [10.5, 7.23, 1.7], [3.87, 9.53, 2.67], [6.7, 1.12, 4.11], [4.88, 5.9, 4.69], [4.54, 2.66, 5.09], [1.07, 9.97, 2.6], [1.38, 0.91, 6.93], [8.22, 3.77, 8.4], [6.27, 3.93, 10.44], [7.75, 2.5, 1.66], [5.84, 0.24, 1.55], [8.12, 7.71, 1.02], [7.33, 6.09, 7.0], [3.53, 6.77, 10.04], [6.87, 6.81, 3.26], [8.66, 10.51, 8.29], [7.86, 5.25, 1.29], [3.63, 1.34, 2.96], [5.91, 4.04, 6.53], [1.9, 9.51, 5.16], [10.3, 5.67, 7.02], [3.4, 9.91, 8.09], [6.91, 1.27, 6.67], [2.49, 3.78, 3.31], [8.72, 6.51, 4.87], [7.78, 8.52, 6.41], [9.7, 2.13, 7.34], [5.74, 9.4, 9.39], [0.72, 7.33, 9.42], [0.36, 3.15, 1.43], [8.74, 7.58, 8.64], [6.55, 1.67, 9.25], [9.81, 9.05, 10.4], [1.53, 5.49, 1.05], [5.17, 5.57, 1.57], [3.04, 6.87, 2.41], [9.79, 2.11, 3.27], [10.36, 4.86, 9.91], [9.34, 1.99, 10.06], [5.62, 9.64, 6.76], [2.68, 9.27, 0.13], [0.46, 3.33, 5.48], [4.13, 8.12, 5.1], [4.0, 0.1, 5.0], [0.96, 9.91, 8.92], [6.12, 3.89, 3.58], [10.38, 8.36, 6.77], [9.72, 0.31, 1.54], [1.39, 1.14, 0.0], [4.97, 2.88, 1.57], [1.33, 3.11, 8.88], [5.45, 8.07, 1.25], [6.55, 6.52, 9.6], [6.15, 9.29, 3.96], [3.02, 4.74, 6.61], [2.04, 6.49, 4.79], [9.48, 0.34, 5.27], [4.13, 1.05, 9.99], [3.83, 1.68, 7.5], [4.89, 6.88, 7.41]], "Ti": [[2.53, 10.63, 3.69], [5.33, 0.13, 3.24], [0.12, 1.55, 5.94], [6.64, 6.65, 0.79], [4.73, 2.87, 10.37], [3.41, 5.79, 0.84], [1.08, 7.93, 5.55], [9.06, 6.93, 6.68], [1.2, 6.43, 2.94], [6.65, 3.91, 1.71], [3.65, 9.47, 6.19], [4.13, 3.38, 6.83], [1.21, 3.91, 0.04], [6.63, 2.59, 5.3], [10.17, 0.25, 3.39], [0.64, 3.35, 3.65], [3.65, 6.39, 6.02], [8.3, 1.7, 8.63], [4.13, 3.09, 3.32], [9.85, 9.2, 8.56], [9.43, 2.1, 1.26]], "Zr": [[7.5, 10.18, 5.34], [10.3, 3.98, 8.01], [8.86, 7.61, 3.02], [0.76, 10.05, 0.52], [4.65, 9.75, 0.49], [2.16, 1.02, 8.78], [6.47, 7.98, 7.95], [6.49, 4.73, 8.5], [5.36, 0.46, 8.18], [6.94, 5.43, 4.92], [4.9, 7.58, 3.26], [2.44, 8.13, 9.01], [9.77, 6.85, 10.51]]}}, "density": {"method": "The volume that VASP's r²SCAN+rVV10 gave after the learned potential's quench.", "known_error": "It was 4% from the measured density (root mean square) in 45 oxide glasses and dense films.", "g_per_cm3": 4.49}, "thermal_conductivity": {"method": "Calculated by the harmonic theory of Allen and Feldman, in r²SCAN+rVV10 without spin, by our plane-wave PAW DFT code. That relaxed the cell's atoms again at its volume, to 0.003 eV/Å, and found its force constants by perturbation theory, at 500 eV and Γ. They were interpolated to 4×4×4 wavevectors, with the long-ranged forces of the Born charges. A mode's diffusivity sums its couplings to the others by the heat flux, and we gave that sum's delta function a Gaussian's standard deviation of 1.2 meV, which is four spacings of the lower half of the modes. The modes have Bose–Einstein statistics, and the structure is frozen at every temperature. Anharmonicity, the long free paths of sound waves, any electrons' heat and a film's interfaces are left out.", "known_error": "It usually reads low, and it failed its check on films. For about 55 bulk oxide glasses at room temperature, it gave a median 0.8 of the measured value, and 0.65 to 1.1 for eight in ten. About a quarter of those were measured as diffusivities, which we multiplied by our own heat capacities. For 19 oxide and nitride films the median was 0.8 too, but that range was 0.5 to 1.6, and it predicted the changes between one laboratory's films no better than assuming none. In–Zn and In–Ga–Zn oxides read 0.45 to 0.75, and no oxide of Hf or Zr could be checked. Other temperatures are nearly unchecked, and the cold values can be much lower still, as Si₃N₄'s was at 100 K.", "at_300_k_w_per_m_k": 1.05, "along_x_y_and_z_at_300_k_w_per_m_k": [1.03, 1.01, 1.1], "by_temperature_w_per_m_k": {"100 K": 0.466, "150 K": 0.685, "200 K": 0.847, "250 K": 0.963, "300 K": 1.05, "400 K": 1.15, "500 K": 1.21, "600 K": 1.25}}, "dielectric_response": {"method": "Perturbation theory in r²SCAN+rVV10 by our DFT code, on a shifted 2×2×2 mesh, with the ions' part from the harmonic modes at Γ. One soft mode can dominate that part in a cell.", "known_error": "These weren't themselves checked against measurements. In 356 oxide cells both constants were a median 2% above those of a method in VASP, whose static constant erred by about 25% against measured oxides. That one was 1.6 to 1.8 times too high for five of nine films with much La or Zr, and only 0.4 to 0.6 of the four highest measured constants, those of Nb₂O₅, SrTa₂O₆, LaLuO₃ and a bismuth borate.", "electronic_dielectric_constant": 5.11, "static_dielectric_constant": 23.8, "mean_born_charges_e": {"O": -2.6, "Ti": 5.09, "Zr": 5.36}}, "run_times": ["r²SCAN+rVV10 relaxation, perturbation theory with a field and Allen–Feldman sums in our DFT code (102 atoms): 561 s on 16 vCPUs (AMD EPYC)."]}